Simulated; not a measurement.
{"formula": "AgNiSe2", "space_group": "P6_3/mmc", "property": "optical response and colour of a metal", "method": {"name": "r²SCAN", "program": "dft", "known_error": "In our tests on 21 metals, its reflectance near 633 nm missed the measured one by 4 percentage points in the median, but by 19 to 28 in copper, TiN and AuAl₂, and in an earlier test by 38 in VN."}, "notes": ["The spectrum is that of independent particles, without local fields or spin–orbit coupling. The free electrons' damping isn't calculated, but taken as 0.1 eV. The transitions between bands are smeared by 0.1 eV, and their lifetimes, which would smooth peaks and dips, are left out.", "A reflectance is a flat surface's at normal incidence, and the colour is that of its mirror reflection in daylight. They and ε are means over polarisations. The film is free-standing and has that mean ε, and the sunlight is AM1.5G. The sphere is far smaller than the wavelength, and a value for a range is a mean over photon energy. The dip is the lowest clear local minimum from 390 to 750 nm, and its place is only rough.", "r²SCAN puts the filled d bands of Ag too high, so any transitions from them begin too low, in a true metal by some tenths of an eV. These are the figures of the magnetic order that is given, and can change much with that order. The plasma energy and colour can be far off if the moments are false.", "The lowest plasmon is taken as the first energy at which ε₁ rises through zero with an ε₂ under 2, or under 5 if that zero is sharp. The strongest peak of energy loss can lie far higher. Over 8 eV ε₁ often grazes zero, so the plasmon can be many eV wide, and another zero could have counted. Its energy hasn't been tested against measurement.", "The remaining notes are on the crystal's structure and ground state.", "Without a U, r²SCAN can turn an insulating sulfide or selenide with moments into a metal, as r²SCAN did GaV₄S₈ in our tests, though most such metals had no gap in HSE06 either.", "r²SCAN can give a metal moments that are too large, or that the real one lacks, and can choose the wrong order."], "caution": "The crystal's structure or ground state is in some doubt; see the notes after the results.", "structure": {"cell": {"a": 3.561, "c": 15.085}, "sites": [["Ag", "2c", "1/3", "2/3", 0.25], ["Ni", "2a", 0, 0, 0], ["Se", "4f", "1/3", "2/3", 0.085]], "relaxed_in": "r²SCAN", "starting_structure": "a calculated one from the Alexandria database"}, "values": {"unscreened_plasma_energy_of_free_electrons_eV": 2.56, "least_unscreened_plasma_energy_over_polarisations_eV": 0.42, "polarisation_of_plasmon_and_onset": "across c", "lowest_plasmon_eV": 17.39, "interband_onset_eV": null, "reflectance_percent": {"450 nm": 41, "550 nm": 41, "633 nm": 38, "650 nm": 35}, "permittivity_at_633_nm": {"ε1": 9.6, "ε2": 10}, "dip_in_reflectance": {"wavelength_nm": 690, "reflectance_percent": 31}, "interband_ε2": {"0.5 eV": 23, "0.75 eV": 9.8, "1 eV": 15, "1.25 eV": 17, "1.5 eV": 10, "2 eV": 11, "3 eV": 8.6, "5 eV": 5.7}, "colour_CIELAB": {"L*": 70, "a*": -2, "b*": 0, "C*": 2}, "sunlight_absorbed_by_an_opaque_piece_percent": 57, "daylight_through_a_10_nm_film_percent": 34, "width_of_hyperbolic_range_eV": 0.04, "absorption_of_a_small_sphere_in_water_um2_per_um3": {"400 to 700 nm": 16, "700 to 1350 nm": 8.9}, "mean_interband_ε2_from_800_to_2500_nm": 15}, "ground_state": {"method": "r²SCAN", "program": "dft", "energy_above_hull_meV_per_atom": 59, "magnetic_order": "antiferromagnetic"}, "notes_on_the_results": {"notes": ["The free electrons' plasma energy is 2.56 eV (3.1 across c and 0.4 along c). The plasmon is given for light polarised across c, where the crystal conducts best. That polarisation's ε₁ first rises through zero at 1.05 eV, but with an ε₂ of 11 that is too damped to count as a plasmon. The lowest zero that is sharp, or has little loss, is the plasmon at 17.39 eV.", "Up to 8 eV, the mean ε₂ of the transitions between bands has local peaks of 27 at 1.1 eV, 13 at 2.2 eV, 11 at 3.6 eV and 4.6 at 6.8 eV. For light polarised across c, the ε₂ of the transitions between bands is already over 1 at 0.3 eV, the lowest energy that is looked at, so no onset is given. A clear window, in which it stays under 1 just above the plasmon, is looked for only where the plasmon lies under 5 eV.", "Between 0.5 and 5 eV, a small sphere of it in water absorbs with its most prominent peak at 1.48 eV, where its cross-section for each volume is 12 μm² per μm³ and ε is 0.66 + 8.5i for the polarisation that absorbs most. By 5 eV that cross-section has risen further, to 75. The sphere's plasmon needs ε₁ near −3.5 and a small ε₂.", "From 6.73 eV to 8 eV, the highest that is looked at, ε₁ is negative for one polarisation and positive for another, and that is the widest of several such stretches. But to count as hyperbolic it has to be larger in size than ε₂ in both, and no such range is 0.05 eV wide. Within that stretch it comes nearest at 7.79 eV, where ε is 0.81 + 4.4i across c and −0.69 + 3.8i along c.", "The remaining notes are on the crystal's structure and ground state.", "The Ni ions lie on a symmetry axis and, by a rough count from the net moment, may have their d level partly filled, and no run started from a Jahn–Teller distortion that alternates from ion to ion. So r²SCAN could have missed a gap that needs such a distortion, or an order of the orbitals or charges."]}, "run_times": {"this_property": ["r²SCAN single point with independent-particle optics (8 atoms, 784 k-points, 128 bands, k·p interpolation between the k-points, spin-polarised): 78 s on 16 vCPUs (Intel Xeon)."]}}